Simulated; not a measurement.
{"formula": "TiRhSn", "space_group": "Cm", "property": "elastic stiffness", "method": {"name": "r²SCAN, from the stresses under strains of about 1% with the atoms relaxed, at 0 K", "program": "dft", "known_error": "In our tests of r²SCAN on semiconductors and insulators without moments, the bulk modulus was typically 6% from the measured one (167 crystals), and the shear modulus 4%, mostly too high (57)."}, "notes": ["The constants are the independent ones, in Voigt's notation, with x along a and y in the plane of a and b.", "The first three moduli are a polycrystal's, as Hill's means of Reuss's and Voigt's bounds, and they give the sound speeds and the Debye temperature. The hydrostatic bulk modulus is a single crystal's, in the limit of zero pressure. The minimum conductivity is Cahill's estimate of what vibrations alone would carry in the same solid fully disordered, at high temperature, and isn't the crystal's.", "An elastically stable crystal can still have unstable vibrations.", "The values leave out spin–orbit coupling.", "The remaining notes are on the crystal's structure and ground state.", "In an intermetallic compound, boride, carbide or silicide of a transition metal, the gap in r²SCAN can be too wide as well as too narrow."], "caution": "The crystal's structure or ground state is in some doubt; see the notes after the results.", "structure": {"cell": {"a": 7.623, "b": 4.558, "c": 7.379, "beta": 120.02}, "sites": [["Ti", "2a", 0, 0, 0], ["Ti", "2a", 0.0903, 0, 0.5103], ["Rh", "2a", 0.2863, 0, 0.9127], ["Rh", "2a", 0.3385, 0, 0.3526], ["Sn", "2a", 0.5549, 0, 0.7695], ["Sn", "2a", 0.6439, 0, 0.2819]], "relaxed_in": "r²SCAN", "starting_structure": "a calculated one from the Alexandria database"}, "values": {"bulk_modulus_GPa": 139, "shear_modulus_GPa": 59.5, "young_modulus_GPa": 156, "poisson_ratio": 0.31, "elastically_stable": true, "elastic_constants_GPa": {"C11": 247, "C12": 103, "C13": 105, "C22": 254, "C23": 83.0, "C33": 199, "C44": 60.4, "C55": 54.1, "C66": 53.4, "C15": 30.1, "C25": 5.8, "C35": 10.6, "C46": -1.1}, "density_g_per_cm3": 8.06, "hydrostatic_bulk_modulus_GPa": 136, "bulk_modulus_bounds_GPa": [136, 142], "shear_modulus_bounds_GPa": [58.1, 60.8], "universal_anisotropy_index": 0.28, "bulk_over_shear_modulus": 2.34, "young_moduli_along_x_y_z_GPa": [165, 200, 146], "linear_compressibilities_along_x_y_z_per_TPa": [2.06, 2.12, 3.16], "longitudinal_sound_speed_km_per_s": 5.21, "transverse_sound_speed_km_per_s": 2.72, "mean_sound_speed_km_per_s": 3.04, "debye_temperature_K": 342, "minimum_lattice_thermal_conductivity_W_per_m_K": 0.85}, "ground_state": {"method": "r²SCAN", "program": "dft", "energy_above_hull_meV_per_atom": 9, "magnetic_order": "none"}, "notes_on_the_results": {"notes": ["The remaining notes are on the crystal's structure and ground state.", "Learned potentials relaxed some other structures of this formula and put them higher, and DFT didn't calculate them, so one may still be lower."]}, "run_times": {"this_property": ["r²SCAN relaxation in a fixed cell for the elastic constants, 8 runs (6 atoms, 15×15×15 k-mesh): from 3.9 min to 8.8 min (both of those: 5 steps) on 16 vCPUs (AMD EPYC), summing to 49 min."]}}